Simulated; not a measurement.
{"formula": "Tl3Mn2SbSe6", "space_group": "C2/m", "property": "band gap", "method": {"name": "HSE06, without phonons or spin–orbit coupling", "program": "dft", "known_error": "In our tests HSE06 left no gap in two magnets that are measured to have one of about 1 eV or more."}, "notes": ["The calculation keeps the crystal's symmetry, so it could miss a gap that needs orbitals or charges to order, or atoms to pair.", "The remaining notes are on the crystal's structure and ground state.", "Without a U, r²SCAN+rVV10 can turn an insulating sulfide or selenide with moments into a metal, as r²SCAN did GaV₄S₈ in our tests, though most such metals had no gap in HSE06 either.", "r²SCAN+rVV10 can give a metal moments that are too large, or that the real one lacks, and can choose the wrong order."], "structure": {"cell": {"a": 6.863, "b": 11.85, "c": 7.652, "beta": 107.44}, "sites": [["Tl", "2a", 0, 0, 0], ["Tl", "4g", 0, 0.3388, 0], ["Mn", "4h", 0, 0.1674, 0.5], ["Sb", "2d", 0, 0.5, 0.5], ["Se", "4i", 0.2142, 0, 0.6974], ["Se", "8j", 0.2422, 0.3244, 0.701]], "relaxed_in": "r²SCAN+rVV10", "starting_structure": "a calculated one from the Alexandria database"}, "values": {"band_gap_eV": 0.0}, "ground_state": {"method": "r²SCAN+rVV10", "program": "dft", "energy_above_hull_meV_per_atom": 7, "band_gap_eV": 0.0, "band_gap_with_spin_orbit_eV": 0.0, "magnetic_order": "ferromagnetic"}, "notes_on_the_results": {"notes": ["Neither spin has a gap at the Fermi level in HSE06."]}, "run_times": {"this_property": ["HSE06 single point with band energies (12 atoms, 63 k-points, bands at 14 k-points, spin-polarised): 2.7 min on 16 vCPUs (Intel Xeon).", "HSE06 single point with band energies (12 atoms, 63 k-points, bands at 14 k-points, spin-polarised): 51 s on 32 vCPUs (AMD EPYC).", "PBEsol+U single point, 2 runs (12 atoms, 12 k-points, spin-polarised): 6 to 8 s each on 4 vCPUs (AMD EPYC).", "PBEsol+U search for the lowest filling of the orbitals (12 atoms, 12 k-points, spin-polarised, light settings): 14 s on 4 vCPUs (AMD EPYC).", "Together these used 73 vCPU-minutes."]}}